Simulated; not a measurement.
{"formula": "Ag2CO3", "space_group": "P2_1/m", "property": "point defect", "of": {"defect": "Cd on Ag's site"}, "method": {"name": "r²SCAN supercell at one k-point, searched from several starting structures in PBEsol, relaxed in VASP, given its energies by single points in our DFT code, corrected for its size, and set against HSE06's band edges", "program": "VASP 6.6.1 for the supercells' structures, with our DFT code for their energies, our DFT code for the band edges and the permittivity, and pydefect 0.10.1 for the correction", "known_error": "Twenty donors' levels were 0.15 eV from measured ones on average, but the seven deeper than 0.1 eV were 0.4 off and the worst 1.4; formation energies were 0.5 eV off for Schottky and Frenkel pairs, nearly all in halides, and a like calculation of neutral oxygen vacancies was 0.8 eV off. All those tests but the oxygen vacancies' had VASP's energies for the supercells, and not our DFT code's. The cells weren't relaxed again in our DFT code, which would usually change the energies only slightly."}, "notes": ["Charges from +1 to −1 were calculated, in a supercell of 72 atoms whose images lie 9.8 Å apart. There, at one mean-value k-point, away from Γ, VASP relaxed eleven defect structures with PBEsol, and then, with r²SCAN, the best at each charge that the defect held. A relaxation stops, often at its first step in the second functional, once it is predicted to gain under 4 meV more in the first or 8 meV in the second, and that gain is counted. One that runs out of steps may have up to 50 meV left. The size correction (after Kumagai and Oba) uses a static permittivity taken as 8.9 to 16.7 by axis. In our DFT code's perturbation theory with r²SCAN a polar vibration is too near zero in frequency to fix the permittivity, and that vibration is taken as real and very soft.", "Only the nearest neighbours are listed, so longer bonds may be left out.", "The remaining notes are on the crystal's structure and ground state.", "r²SCAN puts Cu's and Ag's filled d levels too high, so such a compound's gap is typically 0.8 to 1.5 eV too narrow, and can close."], "caution": "Some of these results are doubtful; see the notes after them.", "structure": {"cell": {"a": 3.182, "b": 9.643, "c": 4.901, "beta": 93.57}, "sites": [["Ag", "4f", 0.2359, 0.0716, 0.2007], ["C", "2e", 0.7958, 0.25, 0.715], ["O", "2e", 0.9721, 0.25, 0.9607], ["O", "4f", 0.2915, 0.6348, 0.4066]], "relaxed_in": "r²SCAN", "starting_structure": "a measured one from the Crystallography Open Database"}, "values": {"host_band_gap_eV": 1.88, "stable_charges": null, "transition_levels": [{"charges": "+1/0", "above_valence_band_eV": null, "below_conduction_band_eV": null}], "formation_energy_with_fermi_level_at_valence_band_top_eV": {"+1": 0.41, "0": null}, "formation_energy_with_fermi_level_in_mid_gap_eV": 1.35, "growth_for_these_energies": {"chemical_potentials_from_elements_at_0_K_eV": {"Cd": -2.44, "Ag": 0.0}, "in_equilibrium_with": ["elemental Ag", "solid CO₂ from the Materials Project", "solid CdCO₃ from the Materials Project"]}}, "ground_state": {"method": "r²SCAN", "program": "our DFT code", "energy_above_hull_meV_per_atom": 0, "magnetic_order": "none"}, "notes_on_the_results": {"notes": ["Aligned by the mean electrostatic potential, HSE06's valence-band top lies 0.78 eV below r²SCAN's, and its conduction-band bottom 0.30 eV above r²SCAN's, whose gap is 0.80 eV with the supercell's settings. Unless it is said below, a deep level stays put while those edges move, so its depth changes by that edge's shift.", "The formation energies and levels are from single points in our DFT code with r²SCAN, at the same k-point, on the structures that VASP relaxed: the perfect cell's and the defect's at charges of +1, 0 and −1. The elements' energies are our DFT code's too, as the chemical potentials are. The structures, the spins, the orbitals that decide which states count and the trapped electron's binding are VASP's. So are r²SCAN's own gap and band edges above.", "The level (+1/0) isn't settled: at a charge of 0, the search for a trapped electron found only one that has at most a quarter of its orbital on any one atom, and whose depth this method can't give. Such a carrier can still be a small polaron that one atom shares with its neighbours. By r²SCAN or r²SCAN+rVV10, with the self-interaction taken out, most that we examined had over two thirds of their orbital on seven atoms. Whatever that state's energy, the charges +1 and −1 cross 1.63 eV above the valence-band top and 0.25 eV below the conduction-band bottom, so the donor level is at least that deep.", "At a charge of +1, it has 4 O at 2.21 to 2.36 Å, where Ag had 4 O at 2.22 to 2.70 Å. At a charge of −1, it has 4 O at 2.36 to 2.52 Å and 2 Ag at 2.75 Å, where Ag had 4 O at 2.22 to 2.70 Å and 1 Ag at 2.77 Å.", "By these energies the crystal can't form from O₂ at 1000 K and 1 bar (−1.10 eV for O), so the growth that needs the least of that gas is taken, whether or not it is the best.", "These further numbers aren't settled. A state at a charge of 0 isn't counted, since a carrier might trap itself more deeply. If it is counted, then by r²SCAN's own states, at +1, 0 and −1, (+1/0) lies 0.31 eV below the conduction-band bottom, and (0/−1) lies 0.19 eV below the conduction-band bottom. At a charge of 0 the search for a trapped electron found one that is bound by 0.60 eV, but only 18% of it lies on its leading atom. The distortion that traps the electron costs 0.65 eV, so that its light would peak at 0.62 eV.", "Whether a charge more negative than 0 is stable isn't known, since that turns on an energy that this method can't give.", "These numbers aren't settled, and are only for information. The charges that came out stable are +1 and −1. With the Fermi level at the valence-band top, the formation energy came out at 2.21 eV or less at a charge of 0 and 3.67 eV at −1. A bound isn't a run's energy, but that of the next charge with a weakly bound carrier added. Counted from the valence-band top, the runs put the level (+1/−1) at 1.63 eV."]}, "run_times": {"this_property": ["Our DFT code, r²SCAN single point (12 atoms, 56 k-points): 8 s on 4 vCPUs (Intel Xeon 6975P-C).", "Our DFT code, HSE06 single point with band energies (12 atoms, 108 k-points, bands at 5 k-points): 65 s on 16 vCPUs (AMD EPYC).", "Our DFT code, r²SCAN single point with band energies (12 atoms, 135 k-points, bands at 4 k-points): 7 s on 4 vCPUs (Intel Xeon).", "Our DFT code, r²SCAN DFPT Γ-point phonons, permittivity and Born charges with their ground state (12 atoms, 96 k-points, further k-points of its own for the field's response): 5.8 min on 4 vCPUs (Intel Xeon Platinum 8375C).", "Our DFT code, r²SCAN DFPT Γ-point phonons with their ground state (12 atoms, 432 k-points): 5 s on one H100 GPU.", "pydefect, finite-size charge corrections, 15 runs: 1 to 6 s each on 4 vCPUs (AMD EPYC), summing to 43 s.", "Our DFT code, r²SCAN single point, 4 runs (72 atoms, 1 k-point): from 21 s to 43 s (spin-polarised) on 4 vCPUs (Intel Xeon), summing to 1.9 min.", "Its runs, timed or not, include those on the perfect crystal, and any on an element, but not those behind its hull of competing phases."]}}